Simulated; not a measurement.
{"formula": "Cs2AgBr3Cl", "space_group": "Amm2", "property": "effective masses", "method": {"name": "r²SCAN+rVV10 without spin–orbit coupling or phonons, as the bare bands' conductivity masses, averaged over each edge's carriers at 300 K", "program": "The DFT code and BoltzTraP2 26.3.1"}, "notes": ["A carrier's mass is the harmonic mean over directions.", "The distance to the next band is the least at one k-point, among the states within 0.1 eV of the edge.", "The moments are held in their order, which a real crystal may have lost at 300 K. Another order, even of nearly the same energy, can halve or double a heavy mass.", "Values are capped at 50 mₑ. A heavier mass is only rough, and the interpolation's noise can make it far too light.", "The remaining notes are on the crystal's structure and ground state.", "r²SCAN+rVV10 can choose the wrong magnetic order, or give one to a crystal that really has none."], "caution": "Some of these results are doubtful; see the notes after them.", "structure": {"cell": {"a": 4.635, "b": 10.796, "c": 11.273}, "sites": [["Cs", "4d", 0, 0.2394, 0], ["Ag", "2b", 0.5, 0, 0.2522], ["Br", "2b", 0.5, 0, 0.48], ["Br", "4e", 0.5, 0.24, 0.2508], ["Cl", "2b", 0.5, 0, 0.0337]], "relaxed_in": "r²SCAN+rVV10", "starting_structure": "a calculated one from the Open Quantum Materials Database"}, "values": {"electron_mass_mₑ": 7.4, "electron_masses_by_direction_mₑ": {"along c": 3.7, "along b": 7.2, "along a": "over 50"}, "electron_density_of_states_mass_mₑ": 9.7, "effective_density_of_conduction_states_at_300_K_per_cm3": 7.5e+20, "distance_to_the_next_conduction_band_of_its_spin_eV": 2.79, "hole_mass_mₑ": 4.3, "hole_masses_by_direction_mₑ": {"along b": 2.2, "along c": 4.3, "along a": "over 50"}, "hole_density_of_states_mass_mₑ": 8.8, "effective_density_of_valence_states_at_300_K_per_cm3": 6.6e+20, "distance_to_the_next_valence_band_of_its_spin_eV": 0.76}, "ground_state": {"method": "r²SCAN+rVV10", "program": "dft", "energy_above_hull_meV_per_atom": 80, "magnetic_order": "antiferromagnetic"}, "notes_on_the_results": {"notes": ["Electrons: 3.74 mₑ along c, 7.19 along b and 920 along a, with a harmonic mean of 7.36. Their density-of-states mass, with all bands and valleys, is 9.67 mₑ. At the edge's own wavevector, the next band of its spin lies 3.73 eV higher. Among the states within 0.1 eV of the edge, that vertical distance falls to about 2.79 eV.", "Holes: 2.17 mₑ along b, 4.28 along c and 2100 along a, with a harmonic mean of 4.32. Their density-of-states mass, with all bands and valleys, is 8.84 mₑ. At the edge's own wavevector, the next band of its spin lies 0.97 eV lower. Among the states within 0.1 eV of the edge, that vertical distance falls to about 0.76 eV.", "The gap of these bands, 0.54 eV, is well under HSE06's, 1.36, so their edges may be other states than the real ones, or have other shapes.", "The magnetic cell is twice as large as the crystal's primitive cell. That folds the bands, so the next band can be the same one, brought from another wavevector.", "The remaining notes are on the crystal's structure and ground state.", "Where a spin is spread over several atoms, as here, the gap in r²SCAN+rVV10 was typically about half of HSE06's in our tests."], "on_the_method": {"known_error": "We have no test on magnets or on bands as narrow as its electrons' and holes', whose masses depend strongly on the functional, and whose real carriers often hop as small polarons."}}, "run_times": {"this_property": ["r²SCAN+rVV10 single point with band energies, 6 runs (14 atoms, 4×4×4 k-mesh, spin-polarised): from 17 s (bands at 1 k-point) to 4.6 min (bands at 320 k-points) on 16 vCPUs, summing to 7.6 min.", "BoltzTraP2, band interpolation and Boltzmann transport (14 atoms, 4 bands, 205 irreducible k-points): 3 s on 4 vCPUs (AMD EPYC).", "Together these used 2.0 vCPU-hours."]}}